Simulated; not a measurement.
{"formula": "Ti6Ru7Al16", "space_group": "Fm-3m", "property": "Mössbauer parameters", "of": {"nucleus": "99Ru"}, "method": {"name": "r²SCAN", "program": "dft", "known_error": "In our tests its isomer shifts missed 11 measured ones by 0.06 mm/s on average, of a range of 1.9."}, "notes": ["The parameters are for atoms at rest. Velocities are for the γ ray of 89.4 keV. The coupling is eQVzz, for the excited level's tabulated quadrupole moment Q of +231 mb (Stone, IAEA, INDC(NDS)-0833, 2021). A site's number counts its element's sites in the structure's order.", "The hyperfine field rests on the calculated magnetic order, leaves out its orbital and dipolar parts, which can be as large, and isn't given as a value. In our tests on two oxides, with parallel spins, it was 0.9 and 2.9 times the measured one.", "The isomer shift is against Ru metal, from the density at the nucleus by a straight line that is fitted to the measured shifts of 11 sites. Four of those are complex ions, which we calculated in salts of our own choice. We haven't compared this nucleus's calculated couplings with measured ones.", "The gradients are those of the magnetic state, whose order, uneven filling of the orbitals or slight distortion can give a site a gradient or an asymmetry that the structure's symmetry forbids.", "Where the asymmetry is near 1, the signs and Vzz's axis say little.", "A range runs over a site's atoms, which the magnetic state makes differ.", "The remaining notes are on the crystal's structure and ground state.", "r²SCAN can give a metal moments that are too large, or that the real one lacks, and can choose the wrong order."], "caution": "The crystal's structure or ground state is in some doubt; see the notes after the results.", "values": {"sites": {"Ru1": {"isomer_shift_mm_per_s": -0.17, "quadrupole_coupling_mm_per_s": 0.03, "Vzz_1e21_V_per_m2": 0.43, "asymmetry": 0, "Vzz_axis": "along ⟨100⟩", "contact_hyperfine_field_T": null}, "Ru2": {"isomer_shift_mm_per_s": -0.13, "quadrupole_coupling_mm_per_s": {"from": -0.17, "to": 0.14}, "Vzz_1e21_V_per_m2": {"from": -2.18, "to": 1.76}, "asymmetry": {"from": 0.78, "to": 0.88}, "contact_hyperfine_field_T": null}}, "mean_isomer_shift_mm_per_s": -0.13}, "structure": {"cell": {"a": 12.073}, "sites": [["Ti", "24e", 0.2905, 0, 0], ["Ru", "4a", 0, 0, 0], ["Ru", "24d", 0, 0.25, 0.25], ["Al", "32f", 0.12, 0.12, 0.12], ["Al", "32f", 0.3414, 0.3414, 0.3414]], "relaxed_in": "r²SCAN", "starting_structure": "a calculated one from the Materials Project"}, "ground_state": {"method": "r²SCAN", "program": "dft", "energy_above_hull_meV_per_atom": 97, "magnetic_order": "antiferromagnetic", "kind_of_order_is_decided_in_this_method": false}, "notes_on_the_results": {"notes": ["At Ru1 the calculation gives a contact hyperfine field of size 1.9 T.", "At Ru2 the calculation gives a contact hyperfine field of size 0.0 to 8.2 T.", "By Löwdin's projections, Ru1's d orbitals hold 7.83 electrons, and dxy + dx²−y² − (dxz + dyz)/2 − dz² is 0.00, with z along the axis of Vzz; Ru2's d orbitals hold 7.67 electrons, and dxy + dx²−y² − (dxz + dyz)/2 − dz² is +0.06, with z along the axis of Vzz. These counts move charge from anions to cations, so they compare only between sites with like neighbours, and to about 0.03 electron. A positive imbalance makes Vzz more positive, but uneven p orbitals, which aren't counted, often outweigh it.", "The structure's symmetry would allow no gradient at Ru1, but the magnetic order, or a distortion too slight to be shown, breaks that symmetry.", "The remaining notes are on the crystal's structure and ground state.", "The magnetic order is undecided, since the lowest states are too close to rank with confidence.", "In its magnetic order, a distortion strains the crystal by up to 0.2% and shifts atoms by up to 0.01 Å, which is averaged out in the structure that is given."]}, "run_times": {"this_property": ["r²SCAN single point with electric field gradients, 2 runs (58 atoms, spin-polarised): 55 s (64 k-points) and 68 s (108 k-points) on 16 vCPUs (AMD EPYC).", "r²SCAN single point (58 atoms, 108 k-points, spin-polarised): 1.8 min on 16 vCPUs (AMD EPYC).", "Together these used 62 vCPU-minutes."]}}